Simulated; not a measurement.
{"formula": "Ti4PtBi2", "space_group": "I4/mcm", "property": "a calculation that gave no result", "of": {"calculation": "magnetocrystalline anisotropy", "settings": {"functional": "r2SCAN", "self-consistent": false}}, "method": {"name": "magnetocrystalline anisotropy, for the crystal as relaxed in r²SCAN", "program": "dft"}, "notes": ["The remaining notes are on the crystal's structure and ground state.", "r²SCAN can give a metal moments that are too large, or that the real one lacks, and can choose the wrong order."], "caution": "The crystal's structure or ground state is in some doubt; see the notes after the results.", "structure": {"cell": {"a": 10.576, "c": 5.167}, "sites": [["Ti", "16k", 0.0856, 0.2063, 0], ["Pt", "4a", 0, 0, 0.25], ["Bi", "8h", 0.1413, 0.6413, 0]], "relaxed_in": "r²SCAN", "starting_structure": "a calculated one, made by putting other elements into a structure from the Materials Project or the Crystallography Open Database and relaxing it with the learned potential PET-OMat"}, "ground_state": {"method": "r²SCAN", "program": "dft", "energy_above_hull_meV_per_atom": 7, "magnetic_order": "ferromagnetic", "kind_of_order_is_decided_in_this_method": false}, "notes_on_the_results": {"notes": ["The anisotropy is not settled, since the spins' response to spin–orbit coupling could not be solved.", "The remaining notes are on the crystal's structure and ground state.", "The magnetic order is undecided, since the lowest states are too close to rank with confidence."]}, "run_times": {"this_calculation": ["r²SCAN single point with force-theorem magnetic anisotropy, stopped by an error (14 atoms, 192 k-points, spin-polarised): 6.0 min on 16 vCPUs (AMD EPYC)."]}}